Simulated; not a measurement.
{"formula": "Ba3Ir3In", "space_group": "Cmcm", "property": "plasma frequency and Fermi velocity", "method": {"name": "r²SCAN", "program": "The DFT code and BoltzTraP2 26.3.1", "known_error": "In our tests on 28 metals, its plasma frequencies missed the measured ones by 13% in the median and were mostly too high, most of all in the magnets Fe and FeSn, at 1.7 and 2.6 times the measured."}, "notes": ["BoltzTraP2 interpolated the bands from 4683 irreducible k-points. The sums over the Fermi surface are at 300 K, without spin–orbit coupling. The plasma frequency is Drude's, unscreened. All electrons are taken to have one mean free path λ, which isn't calculated. Correlations that make electrons heavier are left out."], "structure": {"cell": {"a": 4.587, "b": 11.758, "c": 14.456}, "sites": [["Ba", "4c", 0, 0.0173, 0.25], ["Ba", "8f", 0, 0.2742, 0.6093], ["Ir", "4c", 0, 0.3413, 0.25], ["Ir", "8f", 0, 0.433, 0.0939], ["In", "4a", 0, 0, 0]], "relaxed_in": "r²SCAN", "starting_structure": "a calculated one from the Alexandria database"}, "values": {"plasma_frequency_eV": 2.21, "rms_fermi_velocity_1e5_m_per_s": 3.12, "resistivity_times_mean_free_path_1e-16_ohm_m2": 35.8, "lowest_plasma_frequency_eV": 1.6, "highest_plasma_frequency_eV": 2.57, "resistivity_times_mean_free_path_along_best_axis_1e-16_ohm_m2": 28.4, "resistivity_times_mean_free_path_along_worst_axis_1e-16_ohm_m2": 60.3}, "ground_state": {"method": "r²SCAN", "program": "dft", "energy_above_hull_meV_per_atom": 98, "magnetic_order": "none"}, "notes_on_the_results": {"notes": ["The plasma frequency is 2.57 eV along a, 2.34 along c and 1.60 along b, with a root mean square of 2.21. On their own k-mesh, these sums have 0.53 states per eV and atom at the Fermi level.", "The resistivity times λ is 28.4 × 10⁻¹⁶ Ω m² along c, 31.2 along a and 60.3 along b, with a harmonic mean of 35.8."]}, "run_times": {"this_property": ["r²SCAN single point with band energies, 16 runs (14 atoms, 180 k-points): from 14 s (bands at 50 k-points) to 2.4 min (bands at 937 k-points) on 16 vCPUs, summing to 18 min.", "BoltzTraP2, band interpolation and Boltzmann transport, 5 runs (14 atoms, 8 bands): from 4 s (50 irreducible k-points) to 25 s (1,745 irreducible k-points) on 4 vCPUs (AMD EPYC), summing to 45 s.", "BoltzTraP2, band interpolation and Boltzmann transport (14 atoms, 8 bands, 4,683 irreducible k-points): 65 s on 32 vCPUs (AMD EPYC).", "Together these used 5.5 vCPU-hours."]}}